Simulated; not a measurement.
{"formula": "Sr3PtIn3", "space_group": "C2/m", "property": "orbital make-up of the electronic states", "method": {"name": "r²SCAN, with Löwdin's projections of the states", "program": "our DFT code", "known_error": "In our tests on 61 crystals, our DFT code and VASP agreed within 0.05 eV on a centre and 1 point on a share nine times in ten, but another choice of orbitals often changes a share by 10 to 60% of itself, and typically moves a centre by 0.1 eV, or by 0.3 for an early metal's d and 0.7 for a metal's p."}, "notes": ["Our DFT code projects the states on free atoms' orbitals, made orthogonal by Löwdin's method, and our own script averages over energy, so counts and shares are approximate.", "A shell's centre is the mean energy of the middle 80% of its filled states, over all its element's atoms, and its marks are the means around their 10% and 90% points. Its count includes its share of the bonds, so a formally empty shell has one too.", "Energies are from the Fermi level, and states are counted down to −12 eV, or −17 for In 5s and In 5p. A shell may have gaps between its marks, so its centre is a mean and needn't be a level. Weight in a distant band can pull a mark far out, and the centre too.", "Densities of states are of both spins, and are converged to about 5%, except beside narrow peaks and in dips. Those at the Fermi level are averaged over about 0.1 eV, so beside a steep edge they take in its tail.", "The rest of the states lies in shells that aren't named, such as most elements' outer s, or in no orbital, as between the atoms. Most metals' empty p shells aren't projected on, so their neighbours' counts and shares take in part of that weight.", "The empty d shell of Sr is projected on for the shares, and not for the counts.", "The d shell of Sr is wide enough to take in part of the neighbours' states, so its weight at the Fermi level can be too high.", "These states are calculated without spin–orbit coupling, which would split In 5p and Pt 5d."], "structure": {"cell": {"a": 12.363, "b": 4.357, "c": 16.871, "beta": 106.94}, "sites": [["Sr", "4i", 0.0149, 0, 0.3885], ["Sr", "4i", 0.1151, 0, 0.9215], ["Sr", "4i", 0.2407, 0, 0.2426], ["Pt", "4i", 0.2894, 0, 0.6224], ["In", "4i", 0.3219, 0, 0.4611], ["In", "4i", 0.3947, 0, 0.9207], ["In", "4i", 0.475, 0, 0.7645]], "relaxed_in": "r²SCAN", "starting_structure": "a calculated one from the Alexandria database"}, "values": {"filled_shells": {"Pt 5d": {"electrons_per_atom": 9.2, "centre_eV": -3.03, "lower_mark_eV": -3.9, "upper_mark_eV": -2.1}, "In 5s": {"electrons_per_atom": 1.5, "centre_eV": -5.31, "lower_mark_eV": -7.1, "upper_mark_eV": -2.0}, "In 5p": {"electrons_per_atom": 2.6, "centre_eV": -1.72, "lower_mark_eV": -4.7, "upper_mark_eV": -0.3}}, "states_at_the_fermi_level_per_eV_per_atom": 0.58, "mean_states_per_eV_per_atom_in_ranges_from_the_fermi_level": {"−1.5 to 0 eV": 0.57, "−0.3 to 0 eV": 0.56, "0 to 0.3 eV": 0.62, "0 to 1.5 eV": 0.6}, "shares_at_the_fermi_level_percent": {"In 5p": 50, "Sr 4d": 34, "Pt 5d": 6, "In 5s": 3, "the rest": 8}, "states_at_the_fermi_level_per_eV_per_atom_of_its_element": {"Sr 4d": 0.46, "Pt 5d": 0.22, "In 5s": 0.04, "In 5p": 0.68}}, "ground_state": {"method": "r²SCAN", "program": "our DFT code", "energy_above_hull_meV_per_atom": 33, "magnetic_order": "none"}, "notes_on_the_results": {"notes": ["Within 1.5 eV of the Fermi level the density of states, per eV and atom and averaged over about 0.1 eV, is highest (0.77) at +1.15 eV. Within 1.5 eV of the Fermi level it is lowest (0.36) at the lower end of that range."]}, "run_times": {"this_property": ["Our DFT code, r²SCAN single point with density of states, 2 runs (14 atoms, 9×9×9 k-mesh, 16×16×16 k-mesh for the density of states): 6.6 to 7.8 min each on 16 vCPUs (AMD EPYC).", "Of these, the runs added for the analysis of the shells (methods run: r²SCAN) used 1.8 vCPU-hours.", "Of these, the runs added for the analysis of the Fermi level (methods run: r²SCAN) used 2.1 vCPU-hours.", "A calculation may also rest on runs that weren't added for it."]}}